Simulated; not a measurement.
{"material": "amorphous Ge₄₈Si₁₂Se₄₀", "family": "infrared chalcogenide glasses", "design": {"base": "Ge", "second": "Se", "second_percent": 40, "third": "Si", "third_percent": 12, "fourth": null, "fourth_percent": 0}, "nominal_atomic_percent": {"Ge": 48.0, "Se": 40.0, "Si": 12.0}, "method": "A learned potential (a NEP) cooled 6 melts of about 100 atoms (starting temperature 1200 K) at 0.7 K/ps, under 0.3 GPa, and another, PET-MAD, annealed them. r²SCAN+rVV10 then relaxed each glass's atoms and volume at 0 K. The melts were cooled under a load, which was chosen to bring six trial glasses near their measured densities. So fast a quench leaves more disorder than a real glass has, and the composition may really crystallise or unmix. VASP then calculated the cells in r²SCAN+rVV10 at one k-point, without spin. A cell counts as relaxed if no force is over 0.15 eV/Å. A learned potential proposes how the ions follow a strain or a field, and directions in which it slides are pinned. That can leave one cell's modulus a fifth too high. The moduli are Voigt's averages, an upper bound. Neighbours are counted within 0.4 Å of the sum of their covalent radii but not across four-membered rings, and their means are over the atoms. The mean bond length averages each kind of bond's median. The formation energy is from the elements' crystals and molecules, whose runs had their own cutoff and k-meshes, with no correction. The electrons' responses are plain r²SCAN's. The spectrum is of independent electrons on a finer mesh, with the empty bands raised by HSE06's shift. Tauc's line is fitted where α is 100,000 to 400,000 per cm. The index is at 1550 nm, from that spectrum alone. The index leaves out the defects' absorption, below the Tauc gap or under 0.25 eV in r²SCAN. From that cut up to the foot of the range of Tauc's fit, or to 0.2 eV above the cut if that is higher, ε₂ is capped by a curve of Tauc's form, (1 − cut/E)², which is scaled to meet the spectrum there, so that ε₂ falls to zero with no step. That shape is a choice. The index's standard error holds the cut and the cap still. A nearly gapless cell's index can be a fifth from the others'.", "check_against_measurements": {"summary": "Against measurements on chalcogenide films and glasses, this method's mean error, and its root-mean-square error in a change, were: density 3% low and 4% (32 cases, and 1 with no value); Young's modulus 14% low and 20% (32 cases); index 7% high and 11% (18 cases); dielectric constant κ 4% high and 24% (8 cases, and 2 with no value); Tauc gap 22% low and 29% (27 cases). Over amorphous materials of all sorts, they were 1% high and 2% for 50 bond lengths, and 1% high and 13% for 53 coordination numbers. Between like materials the Tauc gap did no better than predicting no change. There were too few cases to judge dielectric constant κ. No formation energy or thermal conductivity was compared. The check didn't have the cap on the spectrum, so the errors with that are untested.", "properties": {"density": {"bar": "met", "least_change_taken_as_resolved": "10%"}, "Young's modulus": {"bar": "missed, with an error in a change of 20%, against a bar of 13% and 44% for predicting no change", "least_change_taken_as_resolved": "22%"}, "refractive index": {"bar": "missed, with an error in a change of 11%, against a bar of 3.5% and 22% for predicting no change", "least_change_taken_as_resolved": "13%"}, "mean bond length": {"bar": "missed, with an error in a change of 2.7% among films, against a bar of 2% and 22% for predicting no change", "least_change_taken_as_resolved": "4%"}, "mean coordination number": {"bar": "missed, with an error in a change of 13% (15% among films), against a bar of 10% and 69% for predicting no change", "least_change_taken_as_resolved": "17%"}}, "failed": {"Tauc gap, between like materials": "an error in a change of 29%, against a bar of 9% and 24% for predicting no change"}}, "density_g_per_cm3": {"mean": 4.576, "standard_error": 0.025, "cells": 6}, "youngs_modulus_gpa": null, "refractive_index": {"mean": 3.647, "standard_error": 0.064, "cells": 4}, "static_dielectric_constant": {"mean": 18.185, "standard_error": 1.93, "cells": 3}, "tauc_gap_ev": {"mean": 0.77, "standard_error": 0.059, "cells": 4}, "mean_coordination": {"mean": 3.203, "standard_error": 0.008, "cells": 6}, "mean_bond_length_angstrom": {"mean": 2.445, "standard_error": 0.009, "cells": 6}, "formation_energy_ev_per_atom": {"mean": -0.08, "standard_error": 0.004, "cells": 6}, "reuss_lower_bound_on_youngs_modulus_gpa": null, "neighbours": {"Ge": {"Ge": {"number": 2.236, "median_distance_angstrom": 2.508}, "Se": {"number": 1.26, "median_distance_angstrom": 2.472}, "Si": {"number": 0.26, "median_distance_angstrom": 2.423}}, "Se": {"Ge": {"number": 1.512, "median_distance_angstrom": 2.472}, "Si": {"number": 0.783, "median_distance_angstrom": 2.3}}, "Si": {"Ge": {"number": 1.042, "median_distance_angstrom": 2.423}, "Se": {"number": 2.611, "median_distance_angstrom": 2.3}, "Si": {"number": 0.361, "median_distance_angstrom": 2.368}}}, "spectrum": {"note": "Near and below the gap it includes the defect states that so fast a quench leaves. There one cell's transition can dominate, and so coarse a mesh can exaggerate it.", "photon_energy_ev": [0.3, 0.8, 1.3, 1.8, 2.3, 2.8, 3.3, 3.8], "epsilon_2": [0.0, 2.254, 4.276, 6.237, 8.223, 10.022, 11.315, 12.387]}, "each_cells_hse06_gap_between_levels_at_gamma_ev": [0.81, 1.115, 0.851, 0.586], "hse06_shift_of_the_spectrum_ev": 0.349, "each_cells_refractive_index": [3.761, 3.474, 3.621, 3.727], "notes_on_the_results": {"why_null": "Values of youngs_modulus_gpa and reuss_lower_bound_on_youngs_modulus_gpa that aren't known to be sound are left out.", "remarks": ["Cell 4 gave no response to a field. Its gap in r²SCAN is under 0.25 eV on the spectrum's finer mesh, which is too narrow for a finite field, and its response is left out.", "HSE06's highest filled and lowest empty levels at Γ may be a defect's.", "HSE06's shift is how much further apart it puts the six levels on each side of the gap, on average, than r²SCAN does.", "Tauc's line is fitted to the cells' mean r²SCAN spectrum of independent electrons, raised by HSE06's shift, where α is 100,000 to 400,000 cm⁻¹.", "The cells that have a spectrum have a mean density of 4.571 g/cm³.", "These cells' mean spectrum absorbs at the index's wavelength (α is about 20,000 cm⁻¹, before any cap), so that figure is the real part.", "The index depends on the place and the shape of its cut. With a linear ramp from 0.2 eV below the cut to 0.2 eV above it, in place of the cap, it would be 3.834."]}, "run_times": ["melt and quench on a learned NEP in LAMMPS, and an anneal on PET-MAD-S 1.6, 6 runs (100 atoms): 1,305 to 1,998 s each on 4 vCPUs (AMD EPYC).", "r²SCAN+rVV10 relaxation in VASP, 6 runs (100 atoms): 368 to 633 s each on 16 vCPUs (Intel Xeon).", "r²SCAN response to a field in VASP, 4 runs (100 atoms): 1,349 to 2,569 s each on 16 vCPUs (AMD EPYC, Intel Xeon).", "r²SCAN+rVV10 force constants in VASP, 4 runs (100 atoms): 333 to 615 s each on 16 vCPUs (AMD EPYC, Intel Xeon).", "r²SCAN+rVV10 elastic constants in VASP, 6 runs (100 atoms): 548 to 1,090 s each on 16 vCPUs (AMD EPYC, Intel Xeon).", "HSE06 levels in VASP, 4 runs (100 atoms): 112 to 177 s each on 16 vCPUs (AMD EPYC, Intel Xeon).", "r²SCAN optical spectrum in VASP, 4 runs (100 atoms): 319 to 616 s each on 16 vCPUs (AMD EPYC, Intel Xeon)."]}